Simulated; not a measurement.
{"formula": "SrP", "space_group": "P-62m", "property": "Bader charges", "method": {"name": "r²SCAN+rVV10, with Bader's analysis of the density", "program": "our DFT code", "known_error": "In our tests on over 100 crystals, our DFT code's and VASP's mean charges of an element differed by 0.01 e in the median, and by about 0.3 e at most, in perchlorates, where our DFT code's match a calculation with all the electrons."}, "notes": ["A Bader charge is not an oxidation state: in a salt it's usually smaller, and in an alloy it also counts how the atoms share the space.", "Our own script averages the atoms' charges, and gives any maximum of the density on a bond between two like atoms of a non-metal or metalloid to those atoms."], "caution": "The crystal's structure or ground state is in some doubt; see the notes after the results.", "structure": {"cell": {"a": 8.045, "c": 6.022}, "sites": [["Sr", "3f", 0.305, 0, 0], ["Sr", "3g", 0.6399, 0, 0.5], ["P", "2e", 0, 0, 0.3132], ["P", "4h", "1/3", "2/3", 0.1921]], "relaxed_in": "r²SCAN+rVV10", "starting_structure": "a measured one from the Crystallography Open Database"}, "values": {"mean_charges_e": {"Sr": 1.41, "P": -1.41}, "mean_basin_volumes_Å3": {"Sr": 20.5, "P": 35.7}}, "ground_state": {"method": "r²SCAN+rVV10", "program": "our DFT code", "energy_above_hull_meV_per_atom": 0, "magnetic_order": "none"}, "notes_on_the_results": {"notes": ["The remaining notes are on the crystal's structure and ground state.", "At its size, the gap in r²SCAN+rVV10 is typically 20 to 40% too narrow, by our tests, and can be under half the real one."]}, "run_times": {"this_property": ["Our DFT code, r²SCAN+rVV10 single point with Bader charges (12 atoms, 150 k-points): 21 s on 4 vCPUs (AMD EPYC)."]}}